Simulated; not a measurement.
{"formula": "Ba2NbS4", "space_group": "I4/mmm", "property": "magnetic ground state among collinear orders", "method": {"name": "r²SCAN+rVV10", "program": "dft", "known_error": "On metals with no moment on V to Ni or in an f shell in our tests, it told rightly whether a magnet has a net moment or is an antiferromagnet in 4 of 7, gave moments to 7 of 18 that have no magnetic order, and made weak magnets' moments several times too large. Its competing phases and elements may have used one too. Put on one zero, their energies agreed within 0.13 meV per atom in nine of ten, but about one magnetic run in fifty ended in another state."}, "notes": ["The moments are spins alone, and a site's is that within a sphere whose radius is about 0.4 of its atom's shortest bond.", "A label such as S2 counts that element's sites, in the structure's order.", "r²SCAN+rVV10 can give a metal moments that are too large, or that the real one lacks, and can choose the wrong order."], "caution": "Some of these results are doubtful; see the notes after them.", "values": {"magnetic_order": "antiferromagnetic", "kind_of_order_is_decided_in_this_method": true, "net_moment_μB_per_formula_unit": 0.0, "site_moments_μB": {"Nb": [0.34, -0.34], "S2": [0.03, -0.03]}, "list_of_orders": [{"order": "the ground state's order (spins opposed in none of the Nb–Nb pairs at 4.79 Å and all at 8.60 Å)", "energy_meV_per_magnetic_atom": -8.8}, {"order": "parallel spins", "energy_meV_per_magnetic_atom": 0}, {"order": "spins opposed in half of the Nb–Nb pairs at 4.79 Å and half at 8.60 Å", "energy_meV_per_magnetic_atom": 12.7}, {"order": "no moments", "energy_meV_per_magnetic_atom": 36}]}, "structure": {"cell": {"a": 4.793, "c": 15.812}, "sites": [["Ba", "4e", 0, 0, 0.357], ["Nb", "2a", 0, 0, 0], ["S", "4c", 0, 0.5, 0], ["S", "4e", 0, 0, 0.1621]], "relaxed_in": "r²SCAN+rVV10", "starting_structure": "a calculated one from the Alexandria database"}, "ground_state": {"method": "r²SCAN+rVV10", "program": "dft", "energy_above_hull_meV_per_atom": 15}, "notes_on_the_results": {"notes": ["By their coarse meshes of k-points, the list's energies can be several meV off.", "Spins are parallel out to 6.78 Å, and opposed in all of the Nb–Nb pairs at 8.60 Å and in none at 9.59 Å. The spins form alternating (001) layers, 7.9 Å apart. The pairs that S bridges at over 140° are Nb–S–Nb at 4.79 Å (180°), all parallel.", "This is the lowest state found from seven collinear starts. The list's distances and energies, per Nb, are from rougher runs with fewer k-points, on the structure relaxed from parallel spins. With the full k-points, and relaxed only where that promised a gain, this state lies 6.5 meV per Nb below parallel spins. Relaxing this order promised next to no gain, so its structure is the one to which the parallel start relaxed."]}}